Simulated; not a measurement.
{"formula": "SrCa2S3", "space_group": "P-3m1", "property": "Bader charges", "method": {"name": "r²SCAN, with Bader's analysis of the density", "program": "our DFT code", "known_error": "In our tests on over 100 crystals, our DFT code's and VASP's mean charges of an element differed by 0.01 e in the median, and by about 0.3 e at most, in perchlorates, where our DFT code's match a calculation with all the electrons."}, "notes": ["A Bader charge is not an oxidation state: in a salt it's usually smaller, and in an alloy it also counts how the atoms share the space.", "Our own script averages the atoms' charges, and gives any maximum of the density on a bond between two like atoms of a non-metal or metalloid to those atoms.", "The remaining notes are on the crystal's structure and ground state.", "The gap in r²SCAN is typically 20 to 30% too narrow, by our tests."], "values": {"mean_charges_e": {"Sr": 1.51, "Ca": 1.53, "S": -1.52}, "mean_basin_volumes_Å3": {"Sr": 18.4, "Ca": 13.5, "S": 34.0}}, "structure": {"cell": {"a": 4.109, "c": 10.075}, "sites": [["Sr", "1a", 0, 0, 0], ["Ca", "2d", "1/3", "2/3", 0.339], ["S", "1b", 0, 0, 0.5], ["S", "2d", "1/3", "2/3", 0.8215]], "relaxed_in": "r²SCAN", "starting_structure": "a calculated one from the Open Quantum Materials Database"}, "ground_state": {"method": "r²SCAN", "program": "our DFT code", "energy_above_hull_meV_per_atom": 12, "magnetic_order": "none"}, "run_times": {"this_property": ["Our DFT code, r²SCAN single point with Bader charges (6 atoms, 243 k-points): 5 s on 4 vCPUs (AMD EPYC)."]}}